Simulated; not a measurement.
{"formula": "BaYGa3O7", "space_group": "Cmm2", "property": "refractive index and optical absorption", "method": {"name": "r²SCAN by independent particles, moved to HSE06's gap, without excitons, local fields, phonons or spin–orbit coupling", "program": "dft", "known_error": "In our tests on 54 crystals with direct gaps over 1.2 eV, it missed the refractive index measured below the gap by 3% on average, while Abbe numbers were about a quarter too high, and absorption near the edge was often only half the measured."}, "notes": ["The remaining notes are on the crystal's structure and ground state.", "The gap in r²SCAN is typically 20 to 30% too narrow, by our tests."], "values": {"refractive_index_at_long_wavelengths": 1.8, "electronic_permittivity": 3.25, "refractive_index_at_589_nm": 1.83, "refractive_index_at_589_nm_by_polarisation": {"along a": 1.83, "along b": 1.81, "along c": 1.85}, "birefringence_at_long_wavelengths": 0.031, "birefringence_at_589_nm": 0.032, "abbe_number": 44, "onset_of_direct_absorption_at_1_per_μm_eV": 5.08, "onset_above_band_gap_eV": 0.05, "onset_of_direct_absorption_at_10_per_μm_eV": 5.91, "direct_absorption_at_589_nm_per_μm": 0, "efficiency_of_an_ideal_solar_cell_0.5_μm_thick_by_direct_absorption_percent": 0.0}, "structure": {"cell": {"a": 11.159, "b": 11.625, "c": 5.322}, "sites": [["Ba", "4e", 0, 0.1613, 0], ["Y", "4d", 0.3436, 0, 0.0292], ["Ga", "4c", 0.25, 0.25, 0.4861], ["Ga", "4d", 0.1563, 0, 0.4761], ["Ga", "4e", 0, 0.3638, 0.5378], ["O", "2a", 0, 0, 0.3738], ["O", "2b", 0, 0.5, 0.7247], ["O", "4d", 0.1741, 0, 0.8101], ["O", "4e", 0, 0.3814, 0.1981], ["O", "8f", 0.1265, 0.2913, 0.6898], ["O", "8f", 0.2252, 0.1199, 0.2887]], "relaxed_in": "r²SCAN", "starting_structure": "a guess, made by putting other elements into a known structure and scaling its cell"}, "ground_state": {"method": "r²SCAN", "program": "dft", "energy_above_hull_meV_per_atom": 34, "magnetic_order": "none"}, "notes_on_the_results": {"notes": ["Every transition is moved up by 1.07 eV, which makes the least direct gap 5.04 eV, as in HSE06. That is also its band gap.", "The transition across r²SCAN's least direct gap, at Γ, is allowed: its Kane energy 2|p|²/m is 2.00 eV, as a mean over polarisations (0.00 along a, 6.0 along b and 0.00 along c). Another strong transition lies only 0.06 eV higher, and isn't counted.", "Some polarisation reaches 1 per μm at 5.04 eV, and at 5.25 eV all of them do, a spread of 0.21 eV. By axis, it is first reached at 5.10 eV along a, 5.04 eV along b and 5.25 eV along c.", "Up to 12 eV, the mean ε₂, smoothed by 0.1 eV, has peaks of 3.9 at 8.9 eV and 3.7 at 9.8 eV.", "The onsets share the error of HSE06's gap. In our tests on crystals other than halides to which it gave 4 to 6 eV, HSE06 missed 14 measured band gaps by 0.4 eV on average, nearly always too narrow, and 28 edges of absorption by as much, either way."]}, "run_times": {"this_property": ["HSE06 single point (24 atoms, 16 k-points): 24 s on 16 vCPUs (AMD EPYC).", "r²SCAN single point with independent-particle optics, 2 runs (24 atoms, 48 k-points): 42 s (1 k-point for the optics, 62 empty bands) and 23 min (94 empty bands, k·p interpolation between the k-points) on 4 vCPUs (AMD EPYC).", "Together these used 1.7 vCPU-hours."]}}